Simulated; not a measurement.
{"title": "On α-PdCl₂(110), one Pd atom takes 1 H in exchange for the surface's halide", "sort": "ligand exchange", "process": "A model of a step in thermal atomic layer etching. Materials and reagents are varied systematically, so this pair needn't be a known or workable etch.", "surface": "α-PdCl₂(110). The reacting atom is one of the top Pd atoms, chosen for its low coordination. It starts with 4 Cl as neighbours, of which no Cl is terminal.", "notation": "Each energy is that of its equation's right side less the left, so it's negative where energy is released. What isn't in square brackets is a gas.", "series": [{"series": "On chlorides, heavier halides and chlorinated surfaces, a metal atom takes 1 H in exchange for the surface's halide", "what_changes": "the surface", "here": "α-PdCl₂(110)"}, {"series": "On α-PdCl₂(110), one Pd atom takes 1 of an anionic ligand in exchange for the surface's halide", "what_changes": "the ligand", "here": "H"}, {"series": "On α-PdCl₂(110), one Pd atom takes one H after another", "what_changes": "their number", "here": 1}], "method": {"slab": "The slab was cut from the crystal, at r²SCAN+rVV10's lattice, as a stoichiometric and nonpolar one whose ending the learned potential PET-MAD chose. Both its sides were relaxed in r²SCAN+rVV10 before its lowest atoms were held. For this record DFT relaxed all but the 20 held atoms of the slab's 72 (Pd₂₄Cl₄₈), in a periodic cell of 13.30 by 13.30 Å at 61° (1.55 nm²) that is 30 Å high.", "dft": "Plane-wave PAW DFT in our DFT code, with a cutoff of 570 eV (around which the plane waves fade out), a 2×2 mesh of k-points shifted from Γ by 0.5 and 0.5 of a step, Gaussian smearing of 0.02 eV and a dipole correction. Each gas is one molecule in a box, at the same cutoff. Structures were converged on r²SCAN+rVV10's own forces, to 0.03 eV/Å unless a doubt says otherwise, by our optimiser, in which a learned potential only chooses the next point. Each energy is then a single point with a search for lower electronic states, magnetic ones included. The values in HSE06-D3(BJ), rev-vdW-DF2 and RPBE are such single points on r²SCAN+rVV10's structures, and not those methods' own minima or saddles. RPBE has no dispersion term, so can put a state that dispersion binds, as it does a large adsorbed molecule, far too high.", "search": "Each changed surface was searched with the potential PET-MAD-S 1.6, learned from r²SCAN without spin, with D3(BJ) added, in 144 to 624 relaxations from random starts, short hot dynamics, ligands placed anew and hops of anions. Only forms in which every ligand is whole and bonded to the reacting atom, and no other metal atom has moved by over 1.6 Å, were counted. Those counts include a deeper search, from new starts and with more moves of anions, for the surface without its Pd atom and 2 Cl. The vacancy was also searched without the limit on moves. Molecules' shapes and spins were searched with the learned potential OrbMol-v2. DFT relaxed the lowest one or few of each, and its own lowest is given. A lower form may exist.", "crystal": "The bulk crystal is PdCl₂ in the space group Pnnm, relaxed in r²SCAN+rVV10, with a 6×2×6 mesh of k-points."}, "known_errors": ["This sort missed our check against the temperatures at which chlorosilanes and TiCl₄ begin to etch fluoride powders, which tests only an order. Over 17 cases, the energy of an atom's whole removal from one flat face in r²SCAN+rVV10 put 28 of 38 like pairs (74%) in the measured order, where the mark was 75% and chance gives 50%. Those cases rest on seven slabs, and no other ligand or sort of surface was tested.", "A search with twice the effort and another seed led DFT to a form of one of the changed surfaces over 0.1 eV lower in 11 of 46 repeated cases (by up to 1.33 eV). Those repeats were made without any deeper search. On halides, slabs with 1.5 to 2.1 times the atoms changed 12 cases' energies by 0.076 eV on average (2.1% of their mean size), and by at most 0.22. VASP, on the same structures and where it found the same total moments, changed 26 cases' energies by 0.035 eV on average (1.3% of their mean size), and by at most 0.18. A finer k-mesh changed 24 cases' energies by 0.007 eV on average (0.2% of their mean size), and by at most 0.08.", "With two or more ligands on the atom, one search alone can miss a far lower form. ", "Molecules and crystals passed our check of the changes between like cases, against measured or tabulated enthalpies, which include the vibrations that these energies lack. r²SCAN+rVV10's mean errors, with their shares of the enthalpies' mean size, were 0.17 eV (5%) for 19 sublimations of halides, 0.10 eV (9%) for 13 gaseous dimers and adducts, 0.31 eV (33%) for 9 gas reactions that each exchange two to four F for Cl (half of it from InF₃ alone) and 0.33 eV (35%) for 4 reactions that form gaseous acetylacetonates. In the first two groups its values mostly lie above the enthalpies. On r²SCAN+rVV10's structures the four shares were 4, 8, 50 and 52% in HSE06-D3(BJ); 11, 10, 39 and 46% in rev-vdW-DF2; 43, 42, 41 and 53% in RPBE; 4, 5, 35 and 24% in ωB97M-V.", "Energies are electronic ones, extrapolated to no smearing, with no zero-point, thermal or entropy terms and no spin–orbit coupling. They hold for this slab and coverage, and the slab's size wasn't varied for this case.", "These are differences between minima. No barrier was calculated, nor any decomposition of the ligands, and each gas is the one written molecule, though some would condense or form larger ones."], "values": [{"quantity": "energy to take up the last ligand from its acid", "definition": "[the starting surface] + H₂ → [the surface with 1 H on its Pd atom and 1 Cl fewer] + HCl", "eV": {"r²SCAN+rVV10": 0.94, "HSE06-D3(BJ)": 0.91, "rev-vdW-DF2": 0.79, "RPBE": 0.26}, "agreement": "The 3 methods with dispersion agree on the sign, and span 0.15 eV, or 16% of r²SCAN+rVV10's value. RPBE, without dispersion, has the same sign as r²SCAN+rVV10."}, {"quantity": "energy for the atom to leave with its ligands", "definition": "[the surface with 1 H on its Pd atom and 1 Cl fewer] → [the surface without its Pd atom and 2 Cl] + PdHCl", "eV": {"r²SCAN+rVV10": 4.5, "HSE06-D3(BJ)": 4.61, "rev-vdW-DF2": 3.94, "RPBE": 2.12}, "agreement": "The 3 methods with dispersion agree on the sign, and span 0.67 eV, or 15% of r²SCAN+rVV10's value. RPBE, without dispersion, has the same sign as r²SCAN+rVV10."}, {"quantity": "energy for the atom to leave as its plain halide", "definition": "[the starting surface] → [the surface without its Pd atom and 2 Cl] + PdCl₂", "eV": {"r²SCAN+rVV10": 5.25, "HSE06-D3(BJ)": 5.58, "rev-vdW-DF2": 4.62, "RPBE": 2.37}, "agreement": "The 3 methods with dispersion agree on the sign, and span 0.96 eV, or 18% of r²SCAN+rVV10's value. RPBE, without dispersion, has the same sign as r²SCAN+rVV10."}, {"quantity": "energy of the whole removal from this site", "definition": "[the starting surface] + H₂ → [the surface without its Pd atom and 2 Cl] + PdHCl + HCl", "eV": {"r²SCAN+rVV10": 5.44, "HSE06-D3(BJ)": 5.52, "rev-vdW-DF2": 4.73, "RPBE": 2.38}, "agreement": "The 3 methods with dispersion agree on the sign, and span 0.79 eV, or 15% of r²SCAN+rVV10's value. RPBE, without dispersion, has the same sign as r²SCAN+rVV10."}, {"quantity": "energy of the vacancy's healing", "definition": "[the surface without its Pd atom and 2 Cl] → [the surface without its Pd atom and 2 Cl, with its other metal atoms free to change sites]", "eV": {"r²SCAN+rVV10": -1.26, "HSE06-D3(BJ)": -1.17, "rev-vdW-DF2": -1.23, "RPBE": -1.37}, "agreement": "The 3 methods with dispersion agree on the sign, and span 0.09 eV, or 7% of r²SCAN+rVV10's value. RPBE, without dispersion, has the same sign as r²SCAN+rVV10."}, {"quantity": "energy of the whole removal from the bulk crystal", "definition": "[one Pd atom's share of the bulk crystal] + H₂ → PdHCl + HCl", "eV": {"r²SCAN+rVV10": 3.14, "HSE06-D3(BJ)": 2.98, "rev-vdW-DF2": 2.79, "RPBE": 1.49}, "agreement": "The 3 methods with dispersion agree on the sign, and span 0.35 eV, or 11% of r²SCAN+rVV10's value. RPBE, without dispersion, has the same sign as r²SCAN+rVV10."}], "notes": ["For PdCl₂, a form whose total moment is 2 μB smaller lies only 0.21 eV higher in r²SCAN+rVV10. The other methods didn't calculate it.", "The energies of leaving and removal are to the vacancy at the atom's own site. Adding the energy of healing gives them once its neighbours have moved."], "states": {"about": "All of these are r²SCAN+rVV10's, unless a key names another method. An atom's number is its place in the cell, and a bonded neighbour is any atom within about 1.3 times the sum of the covalent radii. Atoms' moments are Hirshfeld's. A slab's gap and edges are those of the whole thin slab at its k-points, surface states and underside included, so they aren't the material's own. Those points omit Γ, so they can overstate even the slab's gap, and serve only to compare states. Where a molecule has no bound empty level, its LUMO is a state of its box. The dipole is the whole cell's, and is positive where its positive end is on top. Numbers differ from state to state. Positions are those of the reacting atom, its ligands and their bonded neighbours, or of the atoms around a vacancy, with the vacuum along +z.", "each": [{"state": "the starting surface", "formula": "Pd₂₄Cl₄₈", "bonded_neighbours_Å": {"Pd15": "Cl58 2.31, Cl59 2.31, Cl60 2.31, Cl69 2.31"}, "bonds_that_tie_it_to_the_surface_Å": {"Pd15": [2.31, 2.31, 2.31, 2.31]}, "bader_charges_e": {"Pd15": 0.69}, "gap_eV": {"r²SCAN+rVV10": 1.17, "HSE06-D3(BJ)": 2.55}, "band_edges_from_the_vacuum_eV": {"r²SCAN+rVV10": {"highest_filled": -6.67, "lowest_empty": -5.5}, "HSE06-D3(BJ)": {"highest_filled": -7.51, "lowest_empty": -4.96}}, "dipole_e_Å": 0.0, "positions_Å": "Pd15 13.48 4.01 14.07; Cl58 12.97 1.76 14.23; Cl59 11.26 4.66 14.22; Cl60 13.98 6.27 14.00; Cl69 15.70 3.36 14.00"}, {"state": "the surface with 1 H on its Pd atom and 1 Cl fewer", "formula": "Pd₂₄HCl₄₇", "bonded_neighbours_Å": {"Pd15": "H72 1.75, Cl59 2.24, Cl68 2.35, Cl58 2.39"}, "bonds_that_tie_it_to_the_surface_Å": {"Pd15": [2.24, 2.35, 2.39]}, "ligands'_bonds_to_metal_atoms_Å": ["H: H72–Pd15 1.75, H72–Pd17 1.76"], "rise_from_its_starting_place_Å": -0.05, "bader_charges_e": {"Pd15": 0.6, "H72": -0.15}, "gap_eV": {"r²SCAN+rVV10": 0.9, "HSE06-D3(BJ)": 2.21}, "band_edges_from_the_vacuum_eV": {"r²SCAN+rVV10": {"highest_filled": -6.69, "lowest_empty": -5.78}, "HSE06-D3(BJ)": {"highest_filled": -7.52, "lowest_empty": -5.32}}, "dipole_e_Å": -0.02, "positions_Å": "Pd15 13.50 4.30 14.02; Pd17 12.03 6.80 14.02; Cl58 12.87 2.01 14.19; Cl59 14.24 6.42 13.97; Cl68 15.64 3.33 14.03; H72 11.92 5.05 14.07"}, {"state": "H₂", "formula": "H₂", "bonded_neighbours_Å": {"H1": "H2 0.74"}, "bader_charges_e": {"H1": 0.0, "H2": 0.0}}, {"state": "HCl", "formula": "HCl", "bonded_neighbours_Å": {"H1": "Cl2 1.28"}, "bader_charges_e": {"H1": 0.29, "Cl2": -0.29}}, {"state": "the surface without its Pd atom and 2 Cl", "formula": "Pd₂₃Cl₄₆", "other_starts_relaxed_by_dft_lie_higher_by_eV": [0.06, 0.14, 0.23, 0.41], "bonded_neighbours_Å": {"Cl57": "Pd16 2.24", "Cl66": "Pd21 2.24", "Pd16": "Cl57 2.24, Cl60 2.31, Cl59 2.38, Cl41 2.42", "Pd21": "Cl66 2.24, Cl65 2.31, Cl62 2.38, Cl40 2.42"}, "gap_eV": {"r²SCAN+rVV10": 0.56, "HSE06-D3(BJ)": 1.68}, "dipole_e_Å": -0.51, "positions_Å": "Pd16 12.09 7.14 13.87; Pd21 15.55 1.28 13.87; Cl57 14.22 6.67 14.40; Cl66 16.16 3.37 14.40"}, {"state": "PdHCl", "formula": "PdHCl", "other_starts_relaxed_by_dft_lie_higher_by_eV": [0.0], "bonded_neighbours_Å": {"Pd1": "H2 1.49, Cl3 2.19"}, "bader_charges_e": {"Pd1": 0.34, "H2": 0.06, "Cl3": -0.4}, "homo_lumo_gap_eV": {"r²SCAN+rVV10": 2.04, "HSE06-D3(BJ)": 3.3}, "positions_Å": "Pd1 7.53 6.97 8.13; H2 8.56 7.44 7.16; Cl3 7.45 9.03 8.83"}, {"state": "PdCl₂", "formula": "PdCl₂", "other_starts_relaxed_by_dft_lie_higher_by_eV": [0.21], "bonded_neighbours_Å": {"Pd1": "Cl2 2.18, Cl3 2.18"}, "bader_charges_e": {"Pd1": 0.68, "Cl3": -0.34}, "moments_muB": {"molecule": 2.0, "Pd1": 1.11, "Cl2": 0.44, "Cl3": 0.44}}, {"state": "the surface without its Pd atom and 2 Cl, with its other metal atoms free to change sites", "formula": "Pd₂₃Cl₄₆", "other_starts_relaxed_by_dft_lie_higher_by_eV": [0.2], "bonded_neighbours_Å": {"Pd7": "Cl54 2.34, Cl42 2.34, Cl66 2.35, Cl57 2.35", "Cl66": "Pd21 2.31, Pd7 2.35", "Cl57": "Pd16 2.31, Pd7 2.35", "Pd21": "Cl66 2.31, Cl40 2.32, Cl62 2.32, Cl65 2.35", "Pd16": "Cl57 2.31, Cl41 2.32, Cl59 2.32, Cl60 2.35"}, "gap_eV": {"r²SCAN+rVV10": 1.15, "HSE06-D3(BJ)": 2.52}, "dipole_e_Å": -0.06}]}, "run_times": ["r²SCAN+rVV10 relaxation in our DFT code, with the learned potential PET-MAD choosing the steps, 9 runs (69 to 72 atoms): 73 to 145 s each on 16 vCPUs (AMD EPYC).", "r²SCAN+rVV10 single point in our DFT code, with a search for lower electronic states, 9 runs (69 to 72 atoms): 281 to 619 s each on 16 vCPUs (AMD EPYC, Intel Xeon).", "search for low forms with the learned potential PET-MAD and D3(BJ), 5 runs (69 to 72 atoms): 654 to 2,567 s each on 16 vCPUs (AMD EPYC, Intel Xeon).", "search for low forms with the learned potential PET-MAD and D3(BJ) (72 atoms): 935 s on 32 vCPUs (AMD EPYC).", "rev-vdW-DF2 single point in our DFT code, with a search for lower electronic states, 4 runs (69 to 72 atoms): 170 to 854 s each on 16 vCPUs (AMD EPYC, Intel Xeon).", "RPBE single point in our DFT code, with a search for lower electronic states, 4 runs (69 to 72 atoms): 154 to 327 s each on 16 vCPUs (AMD EPYC, Intel Xeon 6975P-C).", "HSE06-D3(BJ) single point in our DFT code, with a search for lower electronic states, 2 runs (69 to 72 atoms): 30 to 31 s each on one H200.", "HSE06-D3(BJ) single point in our DFT code, with a search for lower electronic states, 2 runs (69 to 72 atoms): 38 to 82 s each on one H100.", "search for a molecule's low forms with the learned potential OrbMol-v2, 4 runs (2 to 3 atoms): 9 to 16 s each on 8 vCPUs (AMD EPYC, Intel Xeon).", "r²SCAN+rVV10 relaxation of a molecule in our DFT code, with the learned potential OrbMol-v2 choosing the steps, 6 runs (2 to 3 atoms): 10 to 194 s each on 16 vCPUs (AMD EPYC).", "r²SCAN+rVV10 single point of a molecule in our DFT code, with a search for lower electronic states, 6 runs (2 to 3 atoms): 37 to 174 s each on 8 vCPUs (AMD EPYC, AMD EPYC 9755).", "rev-vdW-DF2 single point of a molecule in our DFT code, with a search for lower electronic states, 4 runs (2 to 3 atoms): 16 to 48 s each on 8 vCPUs (AMD EPYC, AMD EPYC 9755).", "RPBE single point of a molecule in our DFT code, with a search for lower electronic states, 4 runs (2 to 3 atoms): 8 to 42 s each on 8 vCPUs (AMD EPYC, Intel Xeon).", "HSE06-D3(BJ) single point of a molecule in our DFT code, with a search for lower electronic states, 3 runs (2 to 3 atoms): 17 to 101 s each on 8 vCPUs (AMD EPYC, Intel Xeon).", "ωB97M-V single point of a molecule in our DFT code, with a search for lower electronic states, 2 runs (2 atoms): 60 to 71 s each on 8 vCPUs (AMD EPYC).", "a run of our DFT code that needed more memory (3 atoms): 147 s on 8 vCPUs (Intel Xeon).", "ωB97M-V single point of a molecule in our DFT code, with a search for lower electronic states (3 atoms): 14 s on one H100.", "HSE06-D3(BJ) single point of a molecule in our DFT code, with a search for lower electronic states (3 atoms): 18 s on one H200.", "ωB97M-V single point of a molecule in our DFT code, with a search for lower electronic states (3 atoms): 37 s on one H200.", "r²SCAN+rVV10 single point of the bulk crystal in our DFT code, with a search for lower electronic states (6 atoms): 10 s on 16 vCPUs (AMD EPYC).", "rev-vdW-DF2 single point of the bulk crystal in our DFT code, with a search for lower electronic states (6 atoms): 7 s on 16 vCPUs (AMD EPYC).", "RPBE single point of the bulk crystal in our DFT code, with a search for lower electronic states (6 atoms): 5 s on 16 vCPUs (AMD EPYC).", "HSE06-D3(BJ) single point of the bulk crystal in our DFT code, with a search for lower electronic states (6 atoms): 12 s on one H200."]}